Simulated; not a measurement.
{"formula": "NbV5Mo2", "space_group": "I4/mmm", "property": "magnetic ground state among collinear orders", "method": {"name": "r²SCAN", "program": "dft", "known_error": "On metals of V to Ni other than oxides and halides in our tests, it told rightly whether a magnet has a net moment or is an antiferromagnet in 82 of 96, made strong magnets' net moments 14% too large on average, and gave moments to 13 of 22 that have no magnetic order. Its competing phases and elements may have used any of our builds. Put on one zero, their energies agreed within 0.13 meV per atom in nine of ten, but about one magnetic run in fifty ended in another state."}, "notes": ["The moments are spins alone, and a site's is that within a sphere whose radius is about 0.4 of its atom's shortest bond.", "A label such as V1 counts that element's sites, in the structure's order.", "Moments that are too large can reverse the polarisation's sign, as they do in iron.", "In our tests r²SCAN made most magnetic metals' net moments too large, a few by over half. A weak moment can be several times too large, and even a large one may not be real."], "caution": "Some of these results are doubtful; see the notes after them.", "structure": {"cell": {"a": 6.143, "c": 6.138}, "sites": [["Nb", "2a", 0, 0, 0], ["V", "2b", 0, 0, 0.5], ["V", "8f", 0.25, 0.25, 0.25], ["Mo", "4c", 0, 0.5, 0]], "relaxed_in": "r²SCAN", "starting_structure": "a calculated one from the Alexandria database"}, "values": {"magnetic_order": "ferromagnetic", "kind_of_order_is_decided_in_this_method": true, "net_moment_μB_per_formula_unit": 2.2, "magnetisation_T": 0.22, "site_moments_μB": {"V1": 1.04, "V2": 0.24, "Mo": -0.07}, "spin_polarisation_at_fermi_level_percent": -30, "list_of_orders": [{"order": "spins opposed in half of the V1–V1 pairs at 5.32 Å", "energy_meV_per_magnetic_atom": -4.7}, {"order": "parallel spins", "energy_meV_per_magnetic_atom": 0}, {"order": "spins opposed in all of the V1–V1 pairs at 5.32 Å (0.7 μB on V)", "energy_meV_per_magnetic_atom": 34}, {"order": "no moments", "energy_meV_per_magnetic_atom": 43}]}, "ground_state": {"method": "r²SCAN", "program": "dft", "energy_above_hull_meV_per_atom": 63}, "notes_on_the_results": {"notes": ["By their coarse meshes of k-points, the list's energies can be several meV off.", "The polarisation is averaged over about 0.1 eV, and is negative since it favours the minority spin.", "This is the lowest state found from 11 collinear starts. The list's distances and energies, per magnetic atom, are from rougher runs with fewer k-points, on the structure relaxed from parallel spins. With the two compared states relaxed and with the full k-points, the best other state lies 4.1 meV per magnetic atom higher. The atoms that count as magnetic here are 1/5 of the V."]}}